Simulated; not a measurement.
{"formula": "Ru2Si", "space_group": "Pnma", "property": "vacancy", "of": {"defect": "Si vacancy", "ends_as": "Ru on Si's site beside a vacancy of Ru", "charge": 0}, "method": {"name": "r²SCAN supercell, relaxed in a fixed cell", "program": "dft", "known_error": "In 25 pure metals the vacancy's energy was 0.3 eV from the measured one on average and up to 1.1 eV off; no alloy or metallic compound was checked, and of magnetic compounds only two oxides, whose O vacancies were 0.3 and 0.9 eV too high."}, "notes": ["It is in a supercell of 72 atoms that repeats every 9.9 Å.", "In the compound the chemical potential of Si is at most its element's, and wherever it is lower, the vacancy costs less by as much."], "values": {"formation_energy_with_its_atom_put_in_its_element_eV": 3.17, "the_same_with_no_atom_moved_eV": 4.15, "element_as": "Si (space group Fd-3m)", "change_of_net_moment_muB": 0.0}, "structure": {"cell": {"a": 5.262, "b": 4.004, "c": 7.395}, "sites": [["Ru", "4c", 0.0142, 0.25, 0.2124], ["Ru", "4c", 0.1671, 0.25, 0.5651], ["Si", "4c", 0.2001, 0.25, 0.9022]], "relaxed_in": "r²SCAN", "starting_structure": "a calculated one from the Materials Project"}, "ground_state": {"method": "r²SCAN", "program": "dft", "energy_above_hull_meV_per_atom": 39, "magnetic_order": "none"}, "notes_on_the_results": {"notes": ["Relaxing moves the nearest atoms: 10 Ru by between 2.22 Å inwards and 0.09 Å outwards. One Ru atom moves into the empty site and leaves its own, so the defect is an antisite beside a vacancy of Ru. The distances that shorten by 0.4 Å or more, to under 3.6 Å, are 1 Ru–Ru from 3.79 to 2.53 Å, 2 Ru–Ru from 4.25 to 2.60 Å, 1 Ru–Ru from 4.00 to 2.61 Å, 1 Ru–Ru from 5.26 to 2.90 Å and 2 Ru–Si from 5.13 to 3.37 Å.", "A learned potential (PET-OMat) gave DFT its first guess, and found no other low minimum by pushing the atoms around this vacancy. The potential also relaxed nearby atoms of other elements into the empty site. Only its lowest result was a further starting structure for DFT, with one Ru moved in from 2.5 Å away. That led to the lowest form. A form with the site still empty could persist behind a barrier, which wasn't calculated. Such a search can miss a still lower form. Also relaxed: the same site from its first guess, 0.64 eV higher (its largest move is Ru's 0.15 Å)."]}, "run_times": {"this_property": ["The learned potential PET-OMat, relaxations of a supercell with a vacancy (71 atoms, 1 defect position): 29 s on 16 vCPUs (AMD EPYC).", "r²SCAN relaxation in a fixed cell, 3 runs (18 k-points, 5 steps): from 87 s (71 atoms) to 2.8 min (72 atoms) on 16 vCPUs, summing to 5.8 min.", "r²SCAN single point, 8 runs: from 53 s (12 atoms, 1,080 k-points) to 17 min (71 atoms, 18 k-points, spin-polarised) on 16 vCPUs, summing to 48 min.", "r²SCAN single point (12 atoms, 108 k-points): 22 s on 4 vCPUs (AMD EPYC).", "Together these used 14 vCPU-hours.", "Its runs, timed or not, include those on the perfect crystal, but not any shared ones behind its element's energy.", "Besides those, the learned potential PET-OMat, relaxations with an atom of another element moved into the empty site: 6 min on 16 vCPUs (AMD EPYC), for 64 vacancies at once."]}}